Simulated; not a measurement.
{"formula": "ZnBe3O4", "space_group": "I-42m", "property": "Bader charges", "method": {"name": "r²SCAN, with Bader's analysis of the density", "program": "our DFT code", "known_error": "In our tests on over 100 crystals, our DFT code's and VASP's mean charges of an element differed by 0.01 e in the median, and by about 0.3 e at most, in perchlorates, where our DFT code's match a calculation with all the electrons."}, "notes": ["A Bader charge is not an oxidation state: in a salt it's usually smaller, and in an alloy it also counts how the atoms share the space.", "Our own script averages the atoms' charges, and gives any maximum of the density on a bond between two like atoms of a non-metal or metalloid to those atoms.", "The remaining notes are on the crystal's structure and ground state.", "The gap in r²SCAN is typically 20 to 30% too narrow, by our tests."], "values": {"mean_charges_e": {"Zn": 1.27, "Be": 1.76, "O": -1.64}, "mean_basin_volumes_Å3": {"Zn": 9.2, "Be": 1.4, "O": 12.5}}, "structure": {"cell": {"a": 4.021, "c": 7.839}, "sites": [["Zn", "2a", 0, 0, 0], ["Be", "2b", 0, 0, 0.5], ["Be", "4d", 0, 0.5, 0.25], ["O", "8i", 0.2209, 0.2209, 0.3631]], "relaxed_in": "r²SCAN", "starting_structure": "a calculated one from the Materials Project"}, "ground_state": {"method": "r²SCAN", "program": "our DFT code", "energy_above_hull_meV_per_atom": 83, "magnetic_order": "none"}, "run_times": {"this_property": ["Our DFT code, r²SCAN single point with Bader charges (8 atoms, 600 k-points): 8 s on 4 vCPUs (AMD EPYC)."]}}